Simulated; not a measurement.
{"formula": "Ca2Pt3Cu", "space_group": "R-3m", "property": "relaxed structure and formation energy", "method": {"name": "r²SCAN", "program": "our DFT code", "known_error": "On alloys and other crystals with few anions or none in our tests, it missed measured formation enthalpies by 0.05 eV per atom and volumes by 1.5% on average. Its competing phases and elements may have used any of our builds. Put on one zero, their energies agreed within 0.13 meV per atom in nine of ten, but about one magnetic run in fifty ended in another state."}, "notes": ["A learned potential took the relaxation's first steps, and DFT finished it. No distortion of lower symmetry was looked for, except any that an order of spins or orbitals brings, so the crystal may be unstable against one.", "The values with spin–orbit coupling rest on a further run, with no atom moved. All the others leave it out. In our tests on six compounds, our DFT code and VASP differed by 0.01 eV per atom on average in the coupling's effect on the formation energy.", "The hull is built from a list of measured and predicted phases of these elements, in the same method. Most of those were relaxed by a learned potential and then loosely by DFT, which in a few left the potential's cell as it was.", "In our tests the cohesive energies of 22 transition metals missed by 0.4 eV per atom on average, and a compound carries its elements' errors in proportion.", "The states at the Fermi level are averaged over about 0.1 eV.", "The formation energy is relative to fcc Ca, fcc Pt and fcc Cu."], "caution": "Some of these results are doubtful; see the notes after them.", "values": {"formation_energy_eV_per_atom": -0.89, "energy_above_hull_meV_per_atom": 0, "cohesive_energy_eV_per_atom": 5.07, "band_gap_eV": 0.0, "states_at_fermi_level_per_eV_per_atom": 0.5, "unenhanced_sommerfeld_coefficient_mJ_per_K2_per_mol_of_atoms": 1.17, "density_g_per_cm3": 11.19, "volume_Å3_per_atom": 18.02, "magnetic_order": "none", "formation_energy_with_spin_orbit_eV_per_atom": -0.865, "band_gap_with_spin_orbit_eV": 0.0, "states_at_fermi_level_with_spin_orbit_per_eV_per_atom": 0.53, "dimensions_of_bonding": 3, "is_polar": false, "nearest_neighbours_Å": {"Pt–Cu": 2.62, "Ca–Pt": 3.04}, "neighbours": {"Ca": "9 Pt (3 at 3.04 and 6 at 3.15 Å), 4 Ca (1 at 3.14 and 3 at 3.32 Å) and 3 Cu at 3.20 Å", "Pt": "2 Cu at 2.62 Å, 4 Pt at 2.74 Å and 6 Ca (2 at 3.04 and 4 at 3.15 Å) [icosahedron]", "Cu": "6 Pt at 2.62 Å and 6 Ca at 3.20 Å [icosahedron]"}, "lowest_mixture_of_other_formulas": [{"formula": "CaPt2", "space_group": "Fd-3m", "share_of_atoms": 0.5, "formation_energy_eV_per_atom": -1.024, "structure_is_from": "the Materials Project"}, {"formula": "CaPtCu", "space_group": "Imma", "share_of_atoms": 0.5, "formation_energy_eV_per_atom": -0.696, "structure_is_from": "Alexandria"}], "energy_above_that_mixture_meV_per_atom": -29}, "structure": {"cell": {"a": 5.473, "c": 12.508}, "sites": [["Ca", "6c", 0, 0, 0.3745], ["Pt", "9d", 0.5, 0, 0.5], ["Cu", "3a", 0, 0, 0]], "relaxed_in": "r²SCAN", "before_relaxation": {"source": "a guess, made by putting other elements into another crystal's structure, and relaxing or resizing it with learned potentials", "space_group": "R-3m", "cell": {"a": 5.491, "c": 12.474}, "sites": [["Ca", "6c", 0, 0, 0.3745], ["Pt", "9d", 0.5, 0, 0.5], ["Cu", "3a", 0, 0, 0]]}}, "notes_on_the_results": {"notes": ["Learned potentials relaxed some other structures of this formula and put them higher, and DFT didn't calculate them, so one may still be lower. The nearest is in space group P6_3/mmc, and is estimated to lie about 30 meV per atom higher.", "The relaxed crystal is itself among the listed phases, one built by analogy with a form of Ca₂Ni₃Cu.", "No lower state came from starting with parallel spins."]}, "run_times": {"relaxation_and_ground_state": ["The learned potential PET-MAD, first guess at the structure, which DFT may not use (6 atoms): 12 s on 4 vCPUs (AMD EPYC).", "Our DFT code, r²SCAN single point, 5 runs (6 atoms): from 9 s (108 k-points, spin-polarised) to 22 s (1,024 k-points) on 4 vCPUs (Intel Xeon), summing to 70 s.", "Our DFT code, r²SCAN relaxation (6 atoms, 7×7×7 k-mesh, 4 steps): 13 s on 4 vCPUs (Intel Xeon).", "Our DFT code, r²SCAN relaxation (6 atoms, 1,024 k-points, 4 steps): 5 s on 16 vCPUs (AMD EPYC).", "Our DFT code, r²SCAN single point with band energies (6 atoms, 484 k-points, bands at 247 k-points): 32 s on 4 vCPUs (Intel Xeon).", "Our DFT code, r²SCAN single point with density of states (6 atoms, 243 k-points, 1,944-point k-mesh for the density of states): 21 s on 4 vCPUs (Intel Xeon).", "Our DFT code, r²SCAN+SOC single point with density of states (6 atoms, 243 k-points, 1,944-point k-mesh for the density of states): 25 s on 16 vCPUs (Intel Xeon).", "Together these used 18 vCPU-minutes."]}}